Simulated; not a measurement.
{"formula": "As2Se3", "space_group": "P2_1/c", "property": "point defect", "of": {"defect": "Br on Se's site", "site": ["Se", "4e", 0.1291, 0.6195, 0.5972]}, "method": {"name": "HSE06 supercell at one k-point, with the atoms relaxed from where r²SCAN+rVV10 left them after a search in PBEsol, and corrected for its size, with r²SCAN+rVV10's changes of energy in a larger supercell of 120 atoms", "program": "VASP 6.6.1, with our DFT code for the band gap and the permittivities, and pydefect 0.10.1 for the correction", "known_error": "Twenty donors' levels were 0.13 eV from measured ones on average, but the eight deeper than 0.1 eV were 0.3 off and the worst 1.2; those tests had no larger supercell and no relaxation in the hybrid."}, "notes": ["Only the nearest neighbours are listed, so longer bonds may be left out. An element's sites are numbered in the order in which the structure lists them.", "The remaining notes are on the crystal's structure and ground state.", "The gap in r²SCAN+rVV10 is typically 20 to 30% too narrow, by our tests."], "values": {"host_band_gap_eV": 2.07, "stable_charges": [1, 0, -1], "transition_levels": [{"charges": "+1/0", "above_valence_band_eV": 1.13, "below_conduction_band_eV": 0.94}, {"charges": "0/-1", "above_valence_band_eV": 1.68, "below_conduction_band_eV": 0.39}], "capture_of_a_carrier": {"charge_before": 0, "captures": "hole", "zero_phonon_line_eV": 1.13, "relaxation_energy_eV": 0.5, "mean_phonon_energy_meV": 12, "huang_rhys_factor": 41.6, "classical_barrier_to_nonradiative_capture_eV": 0.2, "emission_peak_if_radiative_eV": 0.63, "emission_width_at_300_K_eV": 0.38}}, "structure": {"cell": {"a": 4.327, "b": 10.001, "c": 12.799, "beta": 109.23}, "sites": [["As", "4e", 0.1074, 0.1756, 0.4892], ["As", "4e", 0.374, 0.1972, 0.7646], ["Se", "4e", 0.1291, 0.6195, 0.5972], ["Se", "4e", 0.3164, 0.0914, 0.3468], ["Se", "4e", 0.4409, 0.7022, 0.3782]], "relaxed_in": "r²SCAN+rVV10", "starting_structure": "a measured one from the Crystallography Open Database"}, "ground_state": {"method": "r²SCAN+rVV10", "program": "our DFT code", "energy_above_hull_meV_per_atom": 0, "magnetic_order": "none"}, "notes_on_the_results": {"notes": ["Charges from +1 to −1 were calculated, in a supercell of 60 atoms whose images lie 10.0 Å apart. There, at one mean-value k-point, away from Γ, VASP relaxed 27 defect structures with PBEsol, and then, with r²SCAN+rVV10, the best at each charge that the defect held. A relaxation stops, often at its first step in the second functional, once it is predicted to gain under 4 meV more in the first or 8 meV in the second, and that gain is counted. One that runs out of steps may have up to 50 meV left. The size correction (after Kumagai and Oba) uses a static permittivity of 7.4 to 14.9 by axis. Each of three sites of Se had its own search through the charges. The numbers here are for the site Se1, on which the defect costs least in r²SCAN+rVV10, to within 0.05 eV, at a charge of 0.", "VASP then relaxed the perfect cell and three of the defect's structures in HSE06, on the same lattice but without dispersion forces. The perfect cell's atoms moved by up to 0.04 Å, which gained 0.13 eV, and the defect's structures were given the same moves beforehand. The valence-band top is the perfect cell's highest level, moved by r²SCAN's step from its k-point to the true top. The gap of 2.07 eV is HSE06's by our DFT code on r²SCAN's structure, plus the 0.07 eV by which relaxing widened it at the cell's k-point.", "With r²SCAN+rVV10, VASP also relaxed the states that are stable or nearly so in a larger supercell, of 120 atoms whose images lie 15.7 Å apart, and corrected them likewise. That changed their energies by +0.02 eV at +1, +0.02 eV at 0 and +0.05 eV at −1. HSE06 wasn't run in that cell, and its energies at those charges are given the same changes.", "As the Fermi level rises through the gap, the defect's charge goes from +1 to 0, then −1. (+1/0) lies 1.13 eV above the valence-band top and 0.94 eV below the conduction-band bottom. (0/−1) lies 1.68 eV above the valence-band top and 0.39 eV below the conduction-band bottom.", "Counting from the valence-band top, the study from r²SCAN+rVV10's energies, in HSE06's gap of 2.00 eV on r²SCAN's structure, has (+1/0) at 1.03 eV; (0/−1) at 1.51 eV.", "At a charge of +1, it has 1 As at 2.41 Å, where Se had 2 As at 2.38 to 2.41 Å (of which 1 As is now 2.94 Å away). At a charge of 0, with one unpaired electron and 61% of the atoms' spin on one As, it has 1 As at 2.39 Å, where Se had 2 As at 2.38 to 2.41 Å (of which 1 As is now 3.17 Å away), and lies 0.3 Å off the site. At a charge of −1, it has 1 As at 2.38 Å, where Se had 2 As at 2.38 to 2.41 Å (of which 1 As is now 3.28 Å away), and lies 0.3 Å off the site.", "The defect's own relaxation in HSE06 gained 0.02 eV at +1, 0.02 eV at 0 and 0.03 eV at −1.", "At a charge of 0 the defect can capture a hole from the valence-band top, which frees 1.13 eV. The atoms then move, by 8.6 amu^½ Å in mass-weighted distance, and give 0.50 eV to phonons, so the emission peaks at 0.63 eV. Of that relaxation, 0.05 eV is the correction for the cell's size, mostly for the ions' polarisation beyond it. The motion and its forces are only those within the cell. By the forces that set off that motion, the phonons' mean energy is 12 meV, and so the Huang–Rhys factor is 42. That makes the band 0.18 eV wide at half its height in the cold, and 0.38 eV at 300 K. The two states' parabolas cross 0.20 eV up, which is the classical barrier to capture without light. Any error in HSE06's gap passes into these energies. Stiff modes rule the phonons' mean energy, so the Huang–Rhys factor is a lower bound. In our one test, HSE06 put the emission of C in GaN 0.6 eV too low.", "The levels on the other sites are only for information, and are from r²SCAN+rVV10's energies in the first supercell, counted from HSE06's valence-band top. On Se3 it costs 0.15 eV less in mid-gap, and has (+1/0) at 1.26 eV; (0/−1) at 1.41 eV, though not all of that is settled. On Se2 it costs 0.01 eV less in mid-gap, and has (+1/0) at 0.98 eV; (0/−1) at 1.43 eV."]}, "run_times": {"this_property": ["Our DFT code, r²SCAN single point (20 atoms, 20 k-points): 11 s on 4 vCPUs (AMD EPYC).", "Our DFT code, r²SCAN single point (20 atoms, 84 k-points): 28 s on 16 vCPUs (Intel Xeon).", "Our DFT code, r²SCAN single point with band energies, 4 runs (20 atoms): from 7 s (48 k-points, bands at 4 k-points) to 19 s (20 k-points, bands at 61 k-points) on 16 vCPUs, summing to 57 s.", "Our DFT code, HSE06 single point with band energies (20 atoms, 24 k-points, bands at 6 k-points): 3.5 min on 32 vCPUs (AMD EPYC).", "Our DFT code, r²SCAN DFPT Γ-point phonons, permittivity and Born charges with their ground state (20 atoms, 45 k-points, 140-point k-mesh for the density and further k-points of its own for the field's response): 4.2 min on 16 vCPUs (AMD EPYC).", "pydefect, finite-size charge corrections, 31 runs: 2 to 3 s each on 4 vCPUs, summing to 69 s.", "Its runs, timed or not, include those on the perfect crystal, and the semilocal search for the defect's structures."]}}